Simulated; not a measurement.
{"title": "Later ligand exchange, on hydroxylated monoclinic HfO₂(-111), with 2.3 terminal OH and 2.3 bridging OH per nm²: first SiH₃(NiPr₂) binds at O–H and loses NiPr₂ as HNiPr₂; and in this step the grafted group loses H as H₂ to another O–H", "sort": "later ligand exchange", "process": "Steps of this sort occur in a precursor's half-cycle of atomic layer deposition. These molecules and this surface are one of many combinations that were calculated for comparison, and need not be a working process.", "equation": "O–H* + O–SiH₃* → (O)₂SiH₂* + H₂", "notation": "A star marks what is bound to the surface. The atoms before a grafted atom count the surface's hydrogens that its ligands have taken, and it may be bonded to more. NiPr₂ is diisopropylamido.", "surface": "hydroxylated monoclinic HfO₂(-111), with 2.3 terminal OH and 2.3 bridging OH per nm², carrying the product of O–H* + SiH₃(NiPr₂) → O–SiH₃* + HNiPr₂. Its Si atom is bonded to two O of the face's own", "molecules": ["SiH₃(NiPr₂), (diisopropylamino)silane (DIPAS)", "H₂, hydrogen"], "series": [{"series": "on several surfaces: first SiH₃(NiPr₂) binds at X–H and loses NiPr₂ as HNiPr₂; and in this step the grafted group loses H as H₂ to another X–H", "what_changes": "the surface", "here": "hydroxylated monoclinic HfO₂(-111), with 2.3 terminal OH and 2.3 bridging OH per nm²"}], "method": {"slab": "The slab was cut from the bulk crystal, with 3 trilayers, of which the lowest is held. Water was split on it, at places that were sought with the learned potential PET-MAD and ranked in r²SCAN+rVV10. Its back has the same ending, which is held too. The cell has r²SCAN+rVV10's own lattice constants. A terminal OH can lean over to bridge two Hf at almost no change of energy, so an adsorbate can move it. On the like face of ZrO₂ every OH is bridging. For this record DFT relaxed all but the 45 held atoms of the slab's 129 (Hf₃₆SiH₁₄O₇₈), in a periodic cell of 11.87 by 12.09 Å at 114° (1.31 nm²) that is 25 Å high. Any DFT that went into making the slab beforehand, as for its lattice constants, was done in our DFT code, another plane-wave PAW code.", "dft": "Plane-wave PAW DFT in VASP 6.6.1, with a cutoff of 500 eV, the Γ point alone, Gaussian smearing of 0.01 eV and a dipole correction. Each gas is one molecule in a box, at the same cutoff. The PAW datasets are VASP's H_GW, Hf_sv_GW, O_GW_new and Si, whose projectors are applied in real space on slabs. Structures were converged on r²SCAN+rVV10's own forces, to 0.03 eV/Å unless a doubt says otherwise, by our optimiser, in which a learned potential only chooses the next point. Each energy is then a single point from a fresh start, with its total moment held at a whole number. Where a closed shell on a slab had orbitals that polarise easily, or a narrow gap, a start with opposed moments was tried too, and a triplet if that won, if the gap was narrow or, in r²SCAN+rVV10, if one atom had filled and empty levels close together. A molecule with a small gap was tried at other total moments. Other methods began from r²SCAN+rVV10's moments, and on a slab kept an open shell's total. The lowest state is given, and that search can miss a lower one. The values in HSE06-D3(BJ), rev-vdW-DF2 and RPBE are such single points on r²SCAN+rVV10's structures, and not those methods' own minima or saddles. RPBE has no dispersion term, so can put a state that dispersion binds, as it does a large adsorbed molecule, far too high. Short launches in RPBE start each run, seed its spins, and print the charges of r²SCAN+rVV10's orbitals, which they then hold still. Their energies and forces, of which VASP can warn, aren't used.", "search": "Paths were searched with the potential PET-MAD (PET-MAD-S 1.6, learned from r²SCAN without spin), with D3(BJ) added. From 30 choices of reacting atoms it relaxed 203 poses with the bonds half made, tried to climb from 32 of them to saddles, and drove the bonds from 20 other starts, and found 21 paths, repeats included. The choices were of these sorts: at an OH bonded to two Hf, with that group's own hydrogen; at an OH bonded to one Hf, with that group's own hydrogen; at an O atom bonded to three Hf, with the proton of a neighbour, an OH bonded to two Hf; at an O atom bonded to three Hf, with the proton of a neighbour, an OH bonded to one Hf; with the proton of an OH bonded to two Hf, the Si keeping the bonds that it has. A second learned potential made 173 further searches for saddles. 5 of the lowest paths were then tried in DFT. The record gives one that runs downhill from the gas if there is one, and otherwise the lowest, preferring those without side reactions. Each saddle has a negative curvature in DFT, and was followed down on both sides. A lower path, or another reaction altogether, may exist.", "zero_point_terms": "They are harmonic, from the vibrations of 12 atoms at and around the reacting bonds, with all the others held. Each is for r²SCAN+rVV10's own states, and needn't suit a method whose value is between others. DFT's are from central differences of 0.03 Å, which soften the turning of an X–H, so that a free H₂'s or HF's reads up to about 200i cm⁻¹. "}, "known_errors": ["This sort of step missed our check against measurements. Against 4 measured apparent activation energies, of silanes with silica's OH and of water with Al–CH₃, with zero-point terms added, r²SCAN+rVV10 was off by 0.27 eV on average (31% of their mean size), and too low in 2. On the same structures the error was 0.26 eV (30%) in HSE06-D3(BJ), 0.28 eV (33%) in rev-vdW-DF2, 0.48 eV (56%) in RPBE. Of 5 differences over 0.3 eV between those cases, r²SCAN+rVV10 had the right sign in 3, and was off by 0.45 eV (55%) on average. One reference was measured in supercritical CO₂, and one is our slope through two measured rates. No barrier of a metal precursor, or on a nitride, was checked. As a rough test of energies, one molecule's ligand exchanges in r²SCAN+rVV10 released this share of a whole cycle's measured heat, which includes the film's condensation: 72% for Al₂O₃. These checks, and any counts of repeated searches, are from calculations in our DFT code, another code. On our DFT code's structures for 81 cases, VASP's barriers and energies differed from that code's by a mean 0.016 eV in r²SCAN+rVV10 (1.4% of their mean size), by 0.009 eV or less in HSE06-D3(BJ) and RPBE (under 1%), and by 0.031 eV in rev-vdW-DF2 (3%). In the 38 quickest of 64 cases that were repeated whole, r²SCAN+rVV10's values differed by a median 0.013 eV (1%). But three of those searches ended with another path or site, and had values up to fourfold, or 1.5 eV, apart.", "In 97 random steps of this kind, searched with one potential, a second search with twice the tries found a path more than 0.1 eV lower, or one with no barrier, in 16, where barriers averaged 0.9 eV. Three slower ones hadn't ended, and neither search can find a mechanism that wasn't among its routes.", "In our DFT code, a finer k-mesh moved barriers and reaction energies by under 0.01 eV on average (under 1%), and by 0.17 eV at most.", "Energies are electronic ones, extrapolated to no smearing, with no zero-point, thermal or entropy terms and no spin–orbit coupling. They hold for this slab and coverage, and the slab's size wasn't varied for this case."], "doubts": ["Some of these results are doubtful; see the notes after them."], "reacting_bonds": {"site_and_mechanism": "with the proton of an OH bonded to two Hf, the Si keeping the bonds that it has", "bonds_to_form": ["H118–H129"], "bonds_to_break": ["O115–H118", "Si126–H129"], "bonds_free_to_break_or_stay": ["Hf107–H129"]}, "outcome": "One saddle was found on the path.", "values": [{"quantity": "barrier, for a later part of the step", "definition": "The energy of the saddle less that of the surface before the step. The path itself starts 0.16 eV above the latter, and no barrier between those two was calculated.", "eV": {"r²SCAN+rVV10": 0.33, "HSE06-D3(BJ)": 0.39, "rev-vdW-DF2": 0.23, "RPBE": 0.06}, "agreement": "The slab's 3 methods with dispersion span 0.16 eV, or 48% of r²SCAN+rVV10's value.", "zero_point_term_to_add_eV": {"r²SCAN+rVV10": -0.1}}, {"quantity": "reverse barrier, for a part of the step", "definition": "The energy of the saddle less that of the path's end.", "eV": {"r²SCAN+rVV10": 0.15, "HSE06-D3(BJ)": 0.16, "rev-vdW-DF2": 0.16, "RPBE": 0.22}, "agreement": "The slab's 3 methods with dispersion span 0.01 eV, or 7% of r²SCAN+rVV10's value.", "zero_point_term_to_add_eV": {"r²SCAN+rVV10": -0.03}}, {"quantity": "reaction energy", "definition": "The energy of the products apart less that of the surface before the step. It's negative where the step releases energy. The surface after was relaxed from this path's end, and may not be in its lowest form.", "eV": {"r²SCAN+rVV10": 0.06, "HSE06-D3(BJ)": 0.12, "rev-vdW-DF2": -0.12, "RPBE": -0.68}, "agreement": "The slab's 3 methods with dispersion disagree on the sign, and span 0.24 eV. RPBE, without dispersion, has the opposite sign to r²SCAN+rVV10.", "zero_point_term_to_add_eV": {"r²SCAN+rVV10": -0.23}}, {"quantity": "reaction energy to the lowest product found", "definition": "The same equation's energy, to the lowest product of a separate search over sites and conformers, which a learned potential proposed and DFT relaxed. No path to that product was calculated. This case's series take this value. Its route or site, before it relaxed: with the Si set on three O of the face's, in a search over the places beside its anchor. In it O109 is bonded to Hf107, Hf100 and Hf97; O115 is bonded to Si126, Hf92 and Hf108; Si126 is bonded to H127, H128, O121 and O115.", "eV": {"r²SCAN+rVV10": -0.39, "HSE06-D3(BJ)": -0.21, "rev-vdW-DF2": -0.55, "RPBE": -0.89}, "agreement": "The slab's 3 methods with dispersion agree on the sign, and span 0.34 eV, or 87% of r²SCAN+rVV10's value. RPBE, without dispersion, has the same sign as r²SCAN+rVV10."}, {"quantity": "reaction energy before anything leaves", "definition": "The energy of the path's end less that of the surface before the step.", "eV": {"r²SCAN+rVV10": 0.18, "HSE06-D3(BJ)": 0.23, "rev-vdW-DF2": 0.06, "RPBE": -0.16}, "agreement": "The slab's 3 methods with dispersion agree on the sign, and span 0.17 eV, or 94% of r²SCAN+rVV10's value. RPBE, without dispersion, has the opposite sign to r²SCAN+rVV10.", "zero_point_term_to_add_eV": {"r²SCAN+rVV10": -0.07}}, {"quantity": "desorption energy of what leaves", "definition": "The energy of the products apart less that of the path's end. It includes the surface's relaxation afterwards, and no barrier to it was searched for.", "eV": {"r²SCAN+rVV10": -0.12, "HSE06-D3(BJ)": -0.12, "rev-vdW-DF2": -0.19, "RPBE": -0.52}, "agreement": "The slab's 3 methods with dispersion agree on the sign, and span 0.07 eV, or 58% of r²SCAN+rVV10's value. RPBE, without dispersion, has the same sign as r²SCAN+rVV10.", "zero_point_term_to_add_eV": {"r²SCAN+rVV10": -0.16}}], "notes": ["No rate is given, since the barrier or the vibrations that were calculated don't support one.", "HSE06-D3(BJ)'s exact exchange is on VASP's coarser grid (PRECFOCK = Fast). "], "states": {"about": "All of these are r²SCAN+rVV10's, unless a key names another method. An atom's number is its place in the cell, and a bonded neighbour is any atom within about 1.3 times the sum of the covalent radii, which at a saddle can be a mere contact. Energies count from the surface before the step, with any arriving gas far away. An imaginary wavenumber is from DFT's curvature along a direction that the optimiser's model gave, so its size is roughly a lower limit. Stiff vibrations are the harmonic ones above 1300 cm⁻¹, of the atoms around the reacting bonds alone. A slab's gap and edges are those of the whole thin slab at its k-points, surface states and underside included, so they aren't the material's own. Where a molecule has no bound empty level, its LUMO is a state of its box. The dipole is the whole cell's, and is positive where its positive end is on top. Bader's charges are from VASP's smooth valence density, in basins that critic2 found, and in tests lay up to 0.23 e from those of our DFT code (about 6% of Si's, and 10% of H's). ", "in_order": [{"state": "the surface before the step", "is": "a minimum", "energy_eV": 0.0, "lengths_Å": {"H118–H129": 4.68, "O115–H118": 0.97, "Si126–H129": 1.72, "Hf107–H129": 2.01}, "stiff_vibrations_per_cm": [1324, 1352, 1482, 1671, 2199, 3598], "bonded_neighbours_Å": {"Hf107": "H129 2.01, O96 2.01, O83 2.08, O85 2.14, O116 2.15, O114 2.18, O109 2.22", "O115": "H118 0.97, Hf108 2.15, Hf92 2.18", "H118": "O115 0.97", "Si126": "H128 1.48, H127 1.61, H129 1.72, O121 1.64, O109 1.71, Hf97 2.91", "H129": "Si126 1.72, Hf107 2.01"}, "bader_charges_e": {"Hf107": 2.61, "O115": -1.33, "H118": 0.66, "Si126": 2.93, "H129": -0.65}, "gap_eV": {"r²SCAN+rVV10": 4.39, "HSE06-D3(BJ)": 5.31}, "band_edges_from_the_vacuum_eV": {"r²SCAN+rVV10": {"highest_filled": -6.79, "lowest_empty": -2.4}, "HSE06-D3(BJ)": {"highest_filled": -7.33, "lowest_empty": -2.02}}, "dipole_e_Å": -0.15}, {"state": "the path's start", "is": "a minimum", "energy_eV": 0.16, "lengths_Å": {"H118–H129": 1.43, "O115–H118": 1.01, "Si126–H129": 2.55, "Hf107–H129": 4.43}, "other_bonds_since_the_reactants": "Hf97–H129 and Hf100–O121 formed, and Hf97–O121, Hf100–O109 and Hf100–H127 parted"}, {"state": "the saddle", "is": "a saddle", "energy_eV": 0.33, "lengths_Å": {"H118–H129": 0.93, "O115–H118": 1.31, "Si126–H129": 2.58, "Hf107–H129": 4.53}, "angles_deg": {"O115–H118–H129": 176, "Si126–H129–H118": 134, "Hf107–H129–H118": 144}, "imaginary_wavenumber_per_cm": 581, "stiff_vibrations_per_cm": [1435, 2016, 2225, 2240], "bonded_neighbours_Å": {"Hf107": "O96 1.99, O83 2.03, O116 2.12, O85 2.12, O109 2.15, O114 2.16", "O115": "Hf108 2.06, Hf92 2.06", "H118": "H129 0.93", "Si126": "H128 1.48, H127 1.48, O121 1.60, O109 1.68", "H129": "H118 0.93, Hf97 2.05"}, "bader_charges_e": {"Hf107": 2.65, "O115": -1.23, "H118": 0.41, "Si126": 2.93, "H129": -0.42}, "gap_eV": {"r²SCAN+rVV10": 4.57, "HSE06-D3(BJ)": 5.56}, "dipole_e_Å": -0.13, "other_bonds_since_the_reactants": "Hf97–H129 and Hf100–O121 formed, and Hf97–O121, Hf100–O109 and Hf100–H127 parted"}, {"state": "the path's end", "is": "a minimum", "energy_eV": 0.18, "lengths_Å": {"H118–H129": 0.76, "O115–H118": 1.99, "Si126–H129": 2.57, "Hf107–H129": 4.6}, "stiff_vibrations_per_cm": [2221, 2250, 4014], "bonded_neighbours_Å": {"Hf107": "O96 1.98, O83 2.02, O116 2.11, O85 2.13, O114 2.16, O109 2.17", "O115": "Hf92 1.98, Hf108 1.99", "H118": "H129 0.76", "Si126": "H127 1.48, H128 1.48, O121 1.60, O109 1.69", "H129": "H118 0.76"}, "bader_charges_e": {"Hf107": 2.65, "O115": -1.22, "H118": 0.14, "Si126": 2.93, "H129": -0.14}, "gap_eV": {"r²SCAN+rVV10": 4.76, "HSE06-D3(BJ)": 5.84}, "dipole_e_Å": -0.08, "other_bonds_since_the_reactants": "Hf100–O121 formed, and Hf97–O121, Hf97–Si126, Hf100–O109 and Hf100–H127 parted"}, {"state": "the surface after the step", "is": "a minimum", "stiff_vibrations_per_cm": [2200, 2232], "bonded_neighbours_Å": {"Hf107": "O96 1.98, O83 2.02, O116 2.11, O85 2.13, O114 2.16, O109 2.21", "O115": "Hf92 1.96, Hf108 1.98", "Si126": "H127 1.48, H128 1.48, O121 1.59, O109 1.68"}, "bader_charges_e": {"Hf107": 2.65, "O115": -1.2, "Si126": 2.93}, "gap_eV": {"r²SCAN+rVV10": 4.69, "HSE06-D3(BJ)": 5.78}, "band_edges_from_the_vacuum_eV": {"r²SCAN+rVV10": {"highest_filled": -7.03, "lowest_empty": -2.33}, "HSE06-D3(BJ)": {"highest_filled": -7.75, "lowest_empty": -1.98}}, "dipole_e_Å": -0.11, "other_bonds_since_the_reactants": "Hf100–O121 formed, and Hf97–O121, Hf100–O109 and Hf100–H127 parted"}, {"state": "the leaving gas", "is": "a molecule of H₂", "lengths_Å": {"H118–H129": 0.74}, "stiff_vibrations_per_cm": [4375], "bonded_neighbours_Å": {"H118": "H129 0.74", "H129": "H118 0.74"}, "bader_charges_e": {"H118": 0.03, "H129": -0.03}, "homo_lumo_gap_eV": {"r²SCAN+rVV10": 10.86, "HSE06-D3(BJ)": 11.46}}]}, "structures": {"about": "Positions in Å of the reacting groups and the atoms that hold them, with the vacuum along +z. The slab is periodic in its plane, so two bonded atoms may be printed a cell apart. The minima and saddles are r²SCAN+rVV10's.", "the path's start": "O83 0.24 9.78 13.63; O85 -2.40 10.88 13.89; Hf92 -4.15 5.34 14.53; O96 0.64 12.49 14.69; Hf97 -3.69 9.36 14.83; Hf107 -0.61 10.98 15.03; Hf108 -6.88 7.16 15.03; O109 -1.98 9.85 16.17; O114 -1.68 12.79 15.52; O115 -5.17 6.42 16.08; O116 1.04 10.11 16.04; H118 -4.62 7.20 16.39; O121 -1.26 7.44 16.77; Si126 -1.63 8.84 17.47; H127 -0.47 9.44 18.17; H128 -2.75 8.78 18.42; H129 -3.96 8.47 16.49", "the saddle": "O83 0.24 9.77 13.64; O85 -2.40 10.88 13.89; Hf92 -4.18 5.37 14.57; O96 0.63 12.48 14.68; Hf97 -3.70 9.36 14.75; Hf107 -0.62 10.97 15.03; Hf108 -6.84 7.14 15.06; O109 -2.03 9.80 16.14; O114 -1.68 12.78 15.53; O115 -5.16 6.46 16.02; O116 1.03 10.09 16.04; H118 -4.44 7.52 16.32; O121 -1.24 7.43 16.78; Si126 -1.63 8.82 17.45; H127 -0.51 9.48 18.16; H128 -2.78 8.75 18.38; H129 -3.98 8.31 16.49", "the path's end": "O83 0.24 9.77 13.63; O85 -2.40 10.89 13.88; Hf92 -4.22 5.40 14.63; O96 0.63 12.47 14.66; Hf97 -3.69 9.40 14.70; Hf107 -0.60 10.97 15.02; Hf108 -6.82 7.13 15.08; O109 -2.04 9.77 16.13; O114 -1.68 12.77 15.53; O115 -5.25 6.36 16.03; O116 1.04 10.10 16.04; H118 -4.32 8.00 16.67; O121 -1.24 7.41 16.81; Si126 -1.55 8.84 17.45; H127 -0.38 9.50 18.07; H128 -2.64 8.82 18.45; H129 -4.06 8.65 16.98"}, "notes_on_the_results": {"doubts": ["At the path's start Si126–H129 parted already. No saddle was located for that, and one may lie higher.", "The products apart lie below the path's end, so the surface or the molecule has rearranged, and the desorption energy is no plain binding energy."]}, "run_times": ["search for the lowest product with the learned potential PET-MAD and D3(BJ), 2 runs (129 to 151 atoms): 424 to 473 s each on 16 vCPUs (Intel Xeon).", "first guesses at the step's saddles with the learned potential PET-MAD and D3(BJ), 2 runs (129 to 151 atoms): 742 to 792 s each on 16 vCPUs (AMD EPYC).", "relaxations with a learned potential, and not DFT, 2 runs (127 to 129 atoms): 23 to 50 s each on one shared H100.", "checks of the proposed structures with the learned potential PET-MAD and D3(BJ), 3 runs (129 to 151 atoms): 61 to 161 s each on 8 vCPUs (AMD EPYC).", "r²SCAN+rVV10 relaxation in VASP, with the learned potential PET-MAD choosing the steps, 12 runs (126 to 129 atoms): 505 to 794 s each on 32 vCPUs (AMD EPYC, Intel Xeon).", "r²SCAN+rVV10 single point in VASP, after a rough start in RPBE, 15 runs (126 to 129 atoms): 328 to 670 s each on 32 vCPUs (AMD EPYC, Intel Xeon).", "r²SCAN+rVV10 relaxation of a molecule in VASP, with the learned potential PET-MAD choosing the steps, 2 runs (2 to 25 atoms): 52 to 618 s each on 8 vCPUs (AMD EPYC, Intel Xeon).", "r²SCAN+rVV10 single point of a molecule in VASP, after a rough start in RPBE, 2 runs (2 to 25 atoms): 74 to 354 s each on 8 vCPUs (AMD EPYC).", "relaxations with the learned potential PET-MAD and D3(BJ), 2 runs (127 to 129 atoms): 64 to 75 s each on 16 vCPUs (AMD EPYC, Intel Xeon).", "search for the step's paths with the learned potential PET-MAD and D3(BJ) (129 atoms): 8,727 s on 16 vCPUs (AMD EPYC).", "searches for saddles and their ends with a learned potential, and not DFT, 3 runs (129 atoms): 26 to 306 s each on one shared H100.", "turning groups about their bonds, with no energies: 4 s on 4 vCPUs (AMD EPYC).", "r²SCAN+rVV10 search for saddles and their ends in VASP, with the learned potential PET-MAD choosing the steps (129 atoms): 9,297 s on 32 vCPUs (AMD EPYC).", "rev-vdW-DF2 single point in VASP, after a rough start in RPBE, 5 runs (127 to 129 atoms): 329 to 492 s each on 16 vCPUs (AMD EPYC, Intel Xeon).", "RPBE single point in VASP, after a rough start in RPBE, 5 runs (127 to 129 atoms): 207 to 978 s each on 16 vCPUs (AMD EPYC, Intel Xeon).", "HSE06-D3(BJ) single point in VASP, after a rough start in RPBE, 5 runs (127 to 129 atoms): 1,375 to 2,246 s each on 32 vCPUs (AMD EPYC, Intel Xeon).", "rev-vdW-DF2 single point of a molecule in VASP, after a rough start in RPBE (2 atoms): 36 s on 8 vCPUs (AMD EPYC).", "RPBE single point of a molecule in VASP, after a rough start in RPBE (2 atoms): 12 s on 8 vCPUs (Intel Xeon).", "HSE06-D3(BJ) single point of a molecule in VASP, after a rough start in RPBE (2 atoms): 38 s on 8 vCPUs (AMD EPYC).", "r²SCAN+rVV10 force constants by finite differences in VASP, 4 runs (127 to 129 atoms): 6,461 to 10,794 s each on 32 vCPUs (AMD EPYC, Intel Xeon).", "r²SCAN+rVV10 force constants by finite differences in VASP (2 atoms): 290 s on 8 vCPUs (AMD EPYC)."]}